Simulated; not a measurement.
{"formula": "CeMg2H7", "space_group": "P4_12_12", "property": "band gap and magnetic moments under pressure", "method": {"name": "r²SCAN, from cells of slightly less and more volume with the shape and atoms relaxed, at 0 K", "program": "dft", "known_error": "In our tests of r²SCAN on nine mostly stiff crystals without moments, the gap's dE/d ln V was on average 1.0 eV from the measured one and its dE/dP 7 meV per GPa, though a soft crystal's error per GPa can be many times that, and those tests say nothing of a magnet's slopes."}, "notes": ["The remaining notes are on the crystal's structure and ground state.", "r²SCAN leaves the 4f electron of trivalent Ce at the Fermi level, which can make an insulator a metal. A partly filled 4f shell has several states in r²SCAN, and a calculation can end in one that is up to 0.1 eV per atom above the lowest.", "Beside the open 4f shell of trivalent Ce, Eu or Yb, the gap in r²SCAN usually opens at the 4f levels, and was 4 to 8 times too narrow in our tests on five oxides.", "r²SCAN can choose the wrong magnetic order, or give one to a crystal that really has none."], "caution": "Some of these results are doubtful; see the notes after them.", "values": {"gap_slope_with_pressure_meV_per_GPa": -21.2, "gap_slope_with_log_volume_eV": 1.46, "least_direct_gap_slope_with_log_volume_eV": 1.08, "log_moment_slope_with_log_volume": 0.07, "hydrostatic_bulk_modulus_GPa": 68.8}, "structure": {"cell": {"a": 6.28, "c": 9.435}, "sites": [["Ce", "4a", 0.2277, 0.2277, 0], ["Mg", "8b", 0.025, 0.7372, 0.9004], ["H", "4a", 0.7413, 0.7413, 0], ["H", "8b", 0.0352, 0.9657, 0.3793], ["H", "8b", 0.0626, 0.4285, 0.8231], ["H", "8b", 0.1614, 0.6961, 0.5046]], "relaxed_in": "r²SCAN", "starting_structure": "a calculated one from the Materials Project"}, "ground_state": {"method": "r²SCAN", "program": "dft", "energy_above_hull_meV_per_atom": 4, "band_gap_eV": 0.74, "magnetic_order": "ferromagnetic", "kind_of_order_is_decided_in_this_method": false}, "notes_on_the_results": {"notes": ["With 2% less and more volume (steps of 0.02 in ln V), and the shape and atoms relaxed, in the same magnetic order, the pressure changes by +1.43 and −1.32 GPa, which is a bulk modulus of 68.8 GPa. Each 1% of volume changes a by 0.32% and c by 0.36%.", "The r²SCAN gap changes by −30 meV when squeezed and by +29 meV when stretched, so dE/d ln V is 1.46 eV and dE/dP is −21.2 meV per GPa.", "The least direct gap changes by −22 meV when squeezed and by +21 meV when stretched, so its dE/d ln V is 1.08 eV and its dE/dP is −15.7 meV per GPa.", "The integral of the spin density's size, which is 0.11 μB per atom, changes by −0.14% when squeezed and by +0.14% when stretched, so d ln m/d ln V is 0.07. The net moment doesn't change.", "Its elastic constants didn't settle whether the structure is mechanically stable, and these results are for it with its symmetry kept.", "The remaining notes are on the crystal's structure and ground state.", "The magnetic order is undecided, since the lowest states are too close to rank with confidence.", "The gap depends on the order: in r²SCAN and on the same k-points, another state, with opposed spins and no net moment, has a gap that is 0.08 eV wider."]}, "run_times": {"this_property": ["r²SCAN relaxation in a fixed cell, 5 runs (40 atoms, 100 k-points, spin-polarised): from 2.0 min (3 steps) to 4.0 min (6 steps) on 16 vCPUs (AMD EPYC), summing to 15 min.", "r²SCAN single point with band energies, 3 runs (40 atoms, 100 k-points, bands at 48 k-points, spin-polarised): 1.7 to 1.9 min each on 16 vCPUs (AMD EPYC), summing to 5.5 min.", "Together these used 5.5 vCPU-hours."]}}